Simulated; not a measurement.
{"formula": "Co2FeO4", "space_group": "P4_122", "property": "relaxed structure and formation energy", "method": {"name": "r²SCAN+U (U = 2.3 eV on Co and 2.5 eV on Fe)", "program": "dft", "known_error": "On oxides and halides with a U in our tests, it missed measured formation enthalpies by 0.03 eV per atom and volumes by 1% on average. Its competing phases and elements may have used any of our builds. Put on one zero, their energies agreed within 0.13 meV per atom in nine of ten, but about one magnetic run in fifty ended in another state."}, "notes": ["A learned potential took the relaxation's first steps, and DFT finished it. No distortion of lower symmetry was looked for, except any that an order of spins or orbitals brings, so the crystal may be unstable against one.", "The hull is built from a list of measured and predicted phases of these elements, in the same method. Most of those were relaxed by a learned potential and then loosely by DFT, which in a few left the potential's cell as it was.", "The energies of the metals with a U, and of O₂, F₂ and Cl₂, each have a shift that is fitted to measured formation enthalpies.", "A label such as Co1 counts that element's sites, in the structure's order.", "The formation energy is relative to Co's fitted energy, Fe's fitted energy and O₂'s fitted energy.", "In our tests on oxides, the gap in r²SCAN with a U missed measured ones by 0.5 eV on average, and was about as often too wide as too narrow.", "r²SCAN+U can choose the wrong magnetic order, or give one to a crystal that really has none."], "caution": "Some of these results are doubtful; see the notes after them.", "structure": {"cell": {"a": 5.852, "c": 8.244}, "sites": [["Co", "4a", 0, 0.2435, 0], ["Co", "4c", 0.2477, 0.2477, 0.375], ["Fe", "4b", 0.5, 0.2423, 0], ["O", "8d", 0.0198, 0.2392, 0.7671], ["O", "8d", 0.2405, 0.4717, 0.9946]], "relaxed_in": "r²SCAN+U (U = 2.3 eV on Co and 2.5 eV on Fe)", "before_relaxation": {"source": "a calculated one from the Open Quantum Materials Database", "space_group": "P4_122", "cell": {"a": 5.845, "c": 8.24}, "sites": [["Co", "4a", 0, 0.2449, 0], ["Co", "4c", 0.2473, 0.2473, 0.375], ["Fe", "4b", 0.5, 0.2435, 0], ["O", "8d", 0.02, 0.2403, 0.766], ["O", "8d", 0.2419, 0.4741, 0.9944]]}}, "values": {"formation_energy_eV_per_atom": -1.436, "energy_above_hull_meV_per_atom": 18, "band_gap_eV": 1.82, "gap_is_direct": false, "least_direct_gap_eV": 2.26, "density_g_per_cm3": 5.59, "volume_Å3_per_atom": 10.08, "magnetic_order": "ferrimagnetic", "kind_of_order_is_decided_in_this_method": true, "net_moment_μB_per_formula_unit": 2.0, "dimensions_of_bonding": 3, "is_polar": false, "nearest_neighbours_Å": {"Co–O": 1.92, "Fe–O": 2.01}, "neighbours": {"Co1": "6 O (4 at 1.92 and 2 at 1.94 Å) [CoO₆ octahedron, angles 83 to 96°]", "Co2": "4 O at 1.96 Å [CoO₄ tetrahedron]", "Fe": "6 O (2 at 2.01, 2 at 2.02 and 2 at 2.03 Å) [FeO₆ octahedron, angles 82 to 99°]", "O1": "3 Co (2 at 1.92 and 1 at 1.96 Å) and 1 Fe at 2.01 Å", "O2": "2 Co at 1.94 and 1.96 Å and 2 Fe at 2.02 and 2.03 Å"}, "shortest_distances_of_other_pairs_Å": {"Co–Co": 2.88, "Co–Fe": 2.92, "Fe–Fe": 2.97}, "lowest_mixture_of_other_formulas": [{"formula": "Co3O4", "space_group": "Fd-3m", "share_of_atoms": 0.5, "formation_energy_eV_per_atom": -1.309, "structure_is_from": "the Materials Project"}, {"formula": "CoFe2O4", "space_group": "Imma", "share_of_atoms": 0.5, "formation_energy_eV_per_atom": -1.6, "structure_is_from": "the Materials Project"}], "energy_above_that_mixture_meV_per_atom": 18}, "measured": ["Measured on FeCo2O4 (spinel, Fd-3m): saturation moment per atom 0.143 μB."], "notes_on_the_results": {"notes": ["Through its 6 O, Co1 shares edges with 2 Co and 4 Fe, and corners with 6 Co (Co–O–Co 121 to 125°). Through its 4 O, Co2 shares corners with 6 Co (Co–O–Co 121 to 125°) and 6 Fe. Through its 6 O, Fe shares edges with 4 Co and 2 Fe, and corners with 6 Co.", "Occupations of the d shells' natural orbitals, out of 1 for each spin, with U = 2.3 eV on Co and 2.5 eV on Fe: Co1, majority 0.99 × 3, 0.35, 0.33 and minority 1.00 × 2, 0.99, 0.32, 0.31; Co2, majority 0.99 × 5 and minority 0.99 × 2, 0.11, 0.10 × 2; Fe, majority 1.00 × 3, 0.99 × 2 and minority 0.28 × 2, 0.08 × 2, 0.07.", "The electrons with a U may settle in several states, and this is the lowest that a search found in this cell.", "The band gap runs from the top of the valence bands at Γ in the majority spin to the bottom of the conduction bands at Γ in the other. The least direct gap within one spin lies at Γ.", "In r²SCAN+U, the closest state found with a higher spin on some of its Co lies 478 meV per such Co above the ground state. The balance between spin states depends strongly on the U, so the real crystal may be in another.", "Its low-spin Co has almost no moment, but its two spins fill different mixtures of the d orbitals. This method can give that near a spin crossover, and it may not be real.", "Its competing phases had fewer starts in their searches, so one with Co may have a lower state too, which would raise the energy above the hull."]}, "run_times": {"relaxation_and_ground_state": ["The learned potential PET-OMat, first guess at the structure, which DFT may not use (28 atoms): 8 s on 4 vCPUs (AMD EPYC).", "r²SCAN+U single point, 14 runs (28 atoms): from 35 s (64 k-points, light settings) to 2.1 min (36 k-points, spin-polarised, light settings) on 4 vCPUs (Intel Xeon), summing to 17 min.", "r²SCAN+U single point, 61 runs (spin-polarised): from 15 s (56 atoms, 32 k-points, light settings) to 6.7 min (28 atoms, 64 k-points, light settings) on 16 vCPUs, summing to 72 min.", "r²SCAN+U search for the lowest filling of the orbitals, 6 runs (28 atoms, 8 k-points, spin-polarised, light settings): 65 s to 22 min each on 4 vCPUs (Intel Xeon), summing to 66 min.", "r²SCAN+U search for the lowest filling of the orbitals, 2 runs (28 atoms, 8 k-points, spin-polarised, light settings): 20 to 78 s each on 16 vCPUs (Intel Xeon).", "r²SCAN+U single point, 4 runs (28 atoms, 36 k-points, spin-polarised): 9.4 to 11 min each on 4 vCPUs (Intel Xeon), summing to 40 min.", "r²SCAN+U single point (28 atoms, 64 k-points, spin-polarised, light settings): 2.5 min on 16 vCPUs (Intel Xeon).", "r²SCAN+U relaxation, 3 runs (28 atoms, spin-polarised): from 25 s (64 k-points, 6 steps) to 2.1 min (150 k-points, 7 steps) on 16 vCPUs, summing to 4.5 min.", "r²SCAN+U relaxation (28 atoms, 64 k-points, spin-polarised, 8 steps): 5.0 min on 4 vCPUs (Intel Xeon).", "r²SCAN+U relaxation, 13 runs (spin-polarised): from 32 s (28 atoms, 36 k-points, 3 steps) to 8.6 min (28 atoms, 64 k-points, 9 steps) on 16 vCPUs (Intel Xeon), summing to 32 min.", "r²SCAN+U single point, 97 runs (spin-polarised): from 13 s to 6.6 min (both of those: 28 atoms, 36 k-points, light settings) on 16 vCPUs (Intel Xeon), summing to 2.7 h.", "r²SCAN+U single point, 6 runs (28 atoms): from 37 s (36 k-points, light settings) to 2.2 min (36 k-points, spin-polarised) on 4 vCPUs (Intel Xeon), summing to 8.9 min.", "r²SCAN+U single point with band energies, 2 runs (28 atoms, 150 k-points, spin-polarised): 90 s (bands at 19 k-points) and 1.9 min (bands at 54 k-points) on 16 vCPUs (Intel Xeon).", "Together these used 83 vCPU-hours."]}}